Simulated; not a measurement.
{"formula": "RbNaLaBr5", "space_group": "C2/c", "property": "electric field gradients and quadrupole couplings", "method": {"name": "r²SCAN+rVV10", "program": "dft", "known_error": "In our tests on 74 crystals, 83 quadrupole couplings of various elements lay typically 10% from the measured ones, and within 25% four times in five, though small ones can be far off."}, "notes": ["The gradients are for atoms at rest. Vzz is the tensor's principal value of largest size. A coupling is the size of eQVzz/h, for the isotope's tabulated quadrupole moment Q (Stone, IAEA, INDC(NDS)-0833, 2021). A site's number counts its element's sites in the structure's order.", "The remaining notes are on the crystal's structure and ground state.", "The gap of a halide in r²SCAN+rVV10 is typically 25 to 35% too narrow, by our tests."], "caution": "Some of these results are doubtful; see the notes after them.", "structure": {"cell": {"a": 9.126, "b": 13.416, "c": 10.481, "beta": 107.22}, "sites": [["Rb", "4e", 0, 0.3642, 0.25], ["Na", "4e", 0, 0.6761, 0.25], ["La", "4a", 0, 0, 0], ["Br", "4e", 0, 0.1026, 0.25], ["Br", "8f", 0.1283, 0.1901, 0.6141], ["Br", "8f", 0.1823, 0.4363, 0.9674]], "relaxed_in": "r²SCAN+rVV10", "starting_structure": "a calculated one from the Alexandria database"}, "values": {"sites": {"Rb": {"Vzz_1e21_V_per_m2": -3.78, "asymmetry": 0.58, "isotope": "87Rb", "quadrupole_coupling_size_MHz": 12.2, "highest_NQR_line_MHz": 6.43}, "Na": {"Vzz_1e21_V_per_m2": 0.5, "asymmetry": 0.5, "isotope": "23Na", "quadrupole_coupling_size_MHz": 1.27, "highest_NQR_line_MHz": 0.66}, "La": {"Vzz_1e21_V_per_m2": 6.54, "asymmetry": 0.87, "isotope": "139La", "quadrupole_coupling_size_MHz": 32.6, "highest_NQR_line_MHz": 6.41}, "Br1": {"Vzz_1e21_V_per_m2": -7.03, "asymmetry": 0.91, "Vzz_axis": "at 84° to its shortest bond (to La)", "isotope": "79Br", "quadrupole_coupling_size_MHz": 52.5, "highest_NQR_line_MHz": 29.6}, "Br2": {"Vzz_1e21_V_per_m2": 6.21, "asymmetry": 0.39, "Vzz_axis": "towards a neighbouring La", "isotope": "79Br", "quadrupole_coupling_size_MHz": 46.3, "highest_NQR_line_MHz": 23.7}, "Br3": {"Vzz_1e21_V_per_m2": -5.31, "asymmetry": 0.98, "isotope": "79Br", "quadrupole_coupling_size_MHz": 39.7, "highest_NQR_line_MHz": 22.8}}}, "ground_state": {"method": "r²SCAN+rVV10", "program": "dft", "energy_above_hull_meV_per_atom": 105, "magnetic_order": "none"}, "notes_on_the_results": {"notes": ["By Löwdin's projections, Br1's p orbital along the axis of Vzz holds 1.87 electrons, and the two across it 1.78 each on average; Br2's p orbital along the axis of Vzz holds 1.80 electrons, and the two across it 1.89 each on average; Br3's p orbital along the axis of Vzz holds 1.90 electrons, and the two across it 1.84 each on average. These counts move charge from anions to cations, so they compare only between sites with like neighbours, and to about 0.03 electron. In our tests an imbalance of under 0.2 electron followed the gradient poorly.", "Where the asymmetry is near 1, Vzz's sign and axis say little."]}, "run_times": {"this_property": ["r²SCAN+rVV10 single point with electric field gradients (16 atoms, 63 k-points): 16 s on 16 vCPUs (Intel Xeon).", "r²SCAN+rVV10 single point (16 atoms, 63 k-points): 19 s on 16 vCPUs (Intel Xeon).", "Together these used 9.3 vCPU-minutes."]}}